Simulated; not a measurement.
{"film": "amorphous SnO₂", "guest": "Au", "method": "Plane-wave PAW DFT in our DFT code, at Γ, in fixed periodic cells with one added atom of the guest. Many starts were proposed by a learned potential, and r²SCAN found every structure here, with a cutoff of 330 eV, coarse grids and a held total spin. Energies are single points at those structures, with a free spin and the program's search for lower electronic states, in r²SCAN, r²SCAN+rVV10 and PBEsol at 570 eV, and in HSE06 and DD-PBE0 at 510 eV. (The cutoffs are smooth, and the program's warnings quote their upper ends, 10% higher.) Another method may prefer another site, spin or path than r²SCAN's. DD-PBE0 is PBE0 with 1/ε∞ of exact exchange, here 0.23. A full shell with a wide gap was tested for a magnetic state only in r²SCAN. There is no spin–orbit coupling, and no thermal or zero-point term. A cell's highest filled and lowest empty Kohn–Sham levels are given where they lie at the guest, shifted for its images, which can put them outside the gap.", "cells": "The film is modelled by 6 periodic cells, with no surface, which were chosen from 8 for a low energy and a wide gap. First the learned potential PET-MAD-S 1.6 quenched them from the melt at a median rate of about 60 K/ps, with springs to keep hot anions from pairing. r²SCAN, in an earlier build of our DFT code, then aged each by keeping whichever of over 100 local disturbances lowered it, and r²SCAN+rVV10 relaxed it to zero stress. This record uses 2 of them.", "check_against_measurements": "We found no measured energy of solution or charge level to check these against. Ten ions' bonds in silica, two silicate glasses and As₂Se₃ were a mean of 3.7% from those in X-ray absorption, and mostly too long, which missed our mark of 3%. The measured ions have compensating charges nearby, which these lack, and six are in a glass of another composition.", "known_errors": "Cells scatter by a median 0.14 eV, and in 10 trials another seed's first search moved the stablest energy by a mean of 0.15 eV (each about 6% of a typical one), and at worst by 0.65 eV. In cells four times as large, 9 energies at charge +1 moved by a mean of 0.02 eV (about 1%), 16 at +2 by 0.10 eV (2%), and 10 at higher charges by 0.25 eV (5%), and at worst by 0.53 eV. About a tenth of charged sites have a potential that is centred away from the guest, and can be further off. VASP's r²SCAN, at the same structures, differed from 21 energies of solution by a mean of 0.04 eV (1.5%). A search twice as hard found a site over 0.1 eV lower for 16 of 81 charges, and ended that much higher for 3. Real films have rarer and deeper sites, and other defects, than a few small cells do, and their density may differ.", "film_alone": {"atoms_in_a_cell": {"O": 70, "Sn": 35}, "density_g_per_cm3": 6.86, "r²SCAN_permittivity_at_Γ_as_a_median_of_three_cells": {"static": 14.66, "optical": 4.26}, "gap_at_Γ_eV": {"r²SCAN": 1.22, "r²SCAN+rVV10": 1.19, "PBEsol": 0.62, "HSE06": 2.26, "DD-PBE0": 2.8}}, "definitions": "An energy of solution is that of moving one atom from its own crystal (fcc Au, relaxed in each semilocal method on a dense mesh), or from the vacuum, to the lowest site found in a cell. Any electrons go to or from the middle of that method's gap. A real contact sets another Fermi level, and each eV higher adds the charge × 1 eV, so a negative energy needn't mean that the metal dissolves. A charge is the whole cell's, and needn't be the guest's oxidation state. Its images are corrected by Kumagai and Oba's scheme. Charges from −1 to +3 were tried. A learned potential relaxed over 100 starts in a cell, in its voids and its bonds, and at each charge r²SCAN relaxed the lowest few and some others. In cell 1 r²SCAN also started from low sites found there for Al, Li and La. In cell 2 r²SCAN also started from low sites found there for Ni, Li and Al. The guest replaces no atom, so a slow reaction with the film could end lower. A charge has values only if r²SCAN leaves no loose electron, hole or spin in the film in at least half of the cells, though the film's own bonds may take up or give a pair of electrons. A level under 0 or over the gap lies in a band. Two of the film's atoms count as bonded up to 0.33 Å over their covalent radii's sum, unless both are Si, Ge, B or P and they share two or more N, O or C neighbours. A bond is listed as broken or made only if their distance also changes by over 0.5 Å, and a metal's contacts with metals, Si or Ge aren't listed.", "references'_moments_μB": {"the_free_atom": 1.0}, "doubts": ["Some of these results are doubtful; see the notes after them."], "notes_on_the_results": {"doubts": ["At charge +1 in cell 2, in r²SCAN, r²SCAN+rVV10, PBEsol, HSE06 and DD-PBE0, an electron lies in the film, away from the guest.", "At charge +1 in cell 2, the program questions the state or energy in HSE06 and DD-PBE0 (gap_may_close).", "At charge +1, the cells' sites rank quite differently in PBEsol than in r²SCAN, so the mean there is probably too high, and its levels unsure.", "At charge +2 in cell 2, in r²SCAN, r²SCAN+rVV10, PBEsol, HSE06 and DD-PBE0, an electron lies in the film, away from the guest.", "At charge +2 in cell 2, the program questions the state or energy in HSE06 and DD-PBE0 (gap_may_close)."]}, "run_times": ["the guest's starting places, by geometry alone, 2 runs: 7 to 8 s each on 4 vCPUs (AMD EPYC 9755).", "relaxations with a learned potential, and not DFT, 20 runs (106 atoms): 4 to 22 s each on one shared H100.", "relaxations at each charge, in r²SCAN at the searches' cutoff, in our DFT code, 2 runs (106 atoms): 92 to 104 s each on one H100.", "relaxations at each charge, in r²SCAN at the searches' cutoff, in our DFT code, 9 runs (106 atoms): 142 to 1,476 s each on 4 vCPUs (AMD EPYC 9755).", "single points in r²SCAN, then r²SCAN+rVV10, then PBEsol, with the search for lower states, in our DFT code, 10 runs (105 to 106 atoms): 117 to 355 s each on 8 vCPUs (AMD EPYC, AMD EPYC 9755).", "single points in HSE06, then DD-PBE0, with the search for lower states, in our DFT code, 2 runs (105 atoms): 25 to 34 s each on one H200.", "relaxations of the film with the guest taken out, in r²SCAN at the searches' cutoff, in our DFT code, 6 runs (105 atoms): 100 to 702 s each on 4 vCPUs (AMD EPYC 9755).", "single points in HSE06, then DD-PBE0, with the search for lower states, in our DFT code, 8 runs (106 atoms): 15 to 34 s each on one H100.", "single points in r²SCAN, with the search for lower states, in our DFT code, 5 runs (105 atoms): 55 to 184 s each on 8 vCPUs (AMD EPYC 9755).", "the free atom in r²SCAN, in our DFT code (1 atoms): 26 s on 8 vCPUs (AMD EPYC).", "the free atom in r²SCAN+rVV10, in our DFT code (1 atoms): 33 s on 8 vCPUs (AMD EPYC).", "the free atom in PBEsol, in our DFT code (1 atoms): 16 s on 8 vCPUs (AMD EPYC).", "the free atom in HSE06, in our DFT code (1 atoms): 22 s on 8 vCPUs (AMD EPYC).", "the free atom in DD-PBE0, in our DFT code (1 atoms): 39 s on 8 vCPUs (AMD EPYC 9755).", "the guest's own crystal, relaxed in r²SCAN, in our DFT code (1 atoms): 10 s on 8 vCPUs (AMD EPYC).", "the guest's own crystal, relaxed in r²SCAN+rVV10, in our DFT code (1 atoms): 11 s on 8 vCPUs (AMD EPYC).", "the guest's own crystal, relaxed in PBEsol, in our DFT code (1 atoms): 8 s on 8 vCPUs (AMD EPYC)."]}